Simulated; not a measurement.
{"step": "SiCl2F2* → SiCl2F* + F*", "face": "PtSi(011)", "about": "Part of a network of reactions for the thermal atomic layer deposition of PtSi on itself. The slab was cut from the crystal at rev-vdW-DF2's lattice (a = 5.657, b = 3.626, c = 5.967 Å), and is 8.2 Å thick, with its lowest 50% of atoms held and Si outermost. In rev-vdW-DF2 it had the lowest surface energy of 37 endings of 9 low-index faces that aren't polar, each in its smallest cell, at chemical potentials midway between those of the film's equilibria with its two neighbouring solids. In rev-vdW-DF2's tests of this slab with Cl, CO and an adatom, a finer k-mesh than the energies' moved an energy of adsorption by up to 0.02 eV (1.4%), and more held layers by 0.11 eV (9.7%), where the percentages are of those energies' mean size.", "method": "Plane-wave PAW DFT in our DFT code. rev-vdW-DF2 made the structures and vibrations, from starts that learned potentials proposed, and r²SCAN+rVV10, optB88-vdW and RPBE are single points on those structures. optB88-vdW is close kin to rev-vdW-DF2, so their agreement shows little, and RPBE has no dispersion, so it binds large fragments too weakly. A star marks what is adsorbed. Each fragment is alone in its cell on a clean face, where a film that grows is crowded and rough. Energies are electronic, with no zero-point energy unless they say so. The slab is Pt48Si48, with its lowest 48 atoms held, in a cell of 1.58 nm² by 27.5 Å, with a dipole correction. Its k-mesh is 2×2 shifted for structures and 2×2 shifted for energies, which are extrapolated from a Gaussian smearing of 0.2 eV. Each energy had a search for lower electronic states. rev-vdW-DF2's also tested for a magnet, and the other methods have spin only where it found one. Wavenumbers are with the slab held still, so by the reduced mass the stretch of a bond to one of its atoms is too low, by up to about half where that atom is much the lighter. Reactants and products are each at their lowest found, and apart, from runs that aren't among those timed here. For a metal complex that any cycle doses, a whole silane, H2, O2, O3 and N2O, that is only among the forms in which it lands from the gas. Free molecules and solids were relaxed in rev-vdW-DF2 too, in cells and meshes of their own, and each method has one cutoff for them and the slab. Atoms count as bonded within 1.22 times the sum of their covalent radii plus 0.1 Å, and hollows of different stacking aren't told apart.", "search": "The learned potential PET-MAD began 18 scans and 40 guesses with the bonds half made, and refined the lowest, which it also tried at 24 other places. Another learned potential climbed from 32 copies of the lowest tops. DFT tried 3 of the lowest paths, and a lower one may exist. Moves between sites and conformers are taken to be faster than the step. One calculator jumped between all these structures, which is the likely cause of any warning on its trajectory's energy.", "known_errors": ["Against 15 barriers of small molecules on Ru, Rh, Ir and NiAl, derived from measurements (three are those of functionals that match molecular beams, one of them RPBE), the mean absolute error was 0.41 eV (46% of the mean size) in rev-vdW-DF2, 0.50 (55%) in r²SCAN+rVV10, 0.35 (39%) in optB88-vdW and 0.16 (18%) in RPBE. On average rev-vdW-DF2 put the 7 from the gas 0.56 eV (77%) too low, the 5 splittings on the surface 0.29 eV (31%) too low and the 3 recombinations 0.28 eV (22%) too high. In rev-vdW-DF2, 29 differences between them of over 0.2 eV (0.87 on average) were 58% off, and 86% had the right sign. So rev-vdW-DF2 missed our pass mark (0.2 eV and 25%, with differences under 50% off and 85% right in sign). RPBE met it. Trends between faces are barely tested. No measured case had a halogen, a precursor or a large ligand, or was on Mo or a silicide.", "A random 162 steps were searched again on PET-MAD alone, about three times as hard and from another seed. In rev-vdW-DF2 its top was over 0.1 eV lower (about 14% of a typical barrier) in 24, and that much higher in 11. Only 10 of the lower ones were converged saddles that lead to the products, and those were at most 0.5 eV lower.", "As a test of the program alone, VASP made r²SCAN+rVV10 single points on the same structures for 1099 steps of smaller fragments without spin. Its barriers differed from our DFT code's by a mean 0.004 eV (0.6% of their mean size), and by at most 0.03."], "outcome": "The top is a saddle that was converged on DFT's forces, with a negative curvature along its mode. DFT relaxations from its two sides gave the structures before and after it. Those could stop at 0.05 eV/Å, so either may be a shelf and no true minimum.", "top_above_the_reactants_eV": {"rev-vdW-DF2": 0.8, "r²SCAN+rVV10": 0.82, "optB88-vdW": 0.84, "RPBE": 1.01, "range": "0.21 eV, 24% of their mean size (0.04 eV without RPBE)"}, "top_above_the_free_molecule_eV": {"rev-vdW-DF2": 0.48, "r²SCAN+rVV10": 0.45, "optB88-vdW": 0.41, "RPBE": 1.21, "range": "0.80 eV, 125% of their mean size (0.07 eV without RPBE)", "signs": "agree"}, "reaction_energy_eV": {"rev-vdW-DF2": -1.19, "r²SCAN+rVV10": -1.41, "optB88-vdW": -1.15, "RPBE": -1.14, "range": "0.27 eV, 22% of their mean size (0.26 eV without RPBE)", "signs": "agree"}, "rates": {"about": "By transition-state theory, at kT/h over the highest in free energy of the top and the two sides, with no tunnelling, diffusion or count of equivalent paths. Where two fragments meet, a constant is per site, and is to be multiplied by both coverages. The adsorbate's atoms vibrate harmonically on a rigid slab, with imaginary modes and those under 50 cm⁻¹ raised to that, which understates the entropy of what is loosely bound.", "°C": [200, 300, 400], "forward": {"rev-vdW-DF2_zero_point_change_to_the_top_eV": -0.05, "rev-vdW-DF2_prefactor_over_the_top_at_300_°C_per_s": "1.1e+12", "log10_rate_constant_per_s": {"rev-vdW-DF2": [3.9, 5.4, 6.4], "r²SCAN+rVV10": [3.7, 5.2, 6.3], "optB88-vdW": [3.5, 5.1, 6.1], "RPBE": [1.7, 3.6, 4.9], "range": [2.2, 1.8, 1.5], "range_without_RPBE": [0.4, 0.3, 0.3]}}, "backward": {"rev-vdW-DF2_zero_point_change_to_the_top_eV": -0.03, "rev-vdW-DF2_prefactor_over_the_top_at_300_°C_per_s": "4.2e+12", "log10_rate_constant_per_s": {"rev-vdW-DF2": [-8.4, -4.7, -2.1], "r²SCAN+rVV10": [-10.9, -6.8, -3.9], "optB88-vdW": [-8.4, -4.7, -2.1], "RPBE": [-10.0, -6.0, -3.3], "range": [2.5, 2.1, 1.8], "range_without_RPBE": [2.5, 2.1, 1.8]}}, "from_the_gas": {"about": "Of an ideal gas that is trapped at every collision, and then either leaves or takes this step, on 15 sites a nm².", "collisions_per_site_and_s_at_10_Pa": [6900.0, 6300.0, 5800.0], "log10_chance_per_collision": {"rev-vdW-DF2": [-9.2, -8.2, -7.4], "r²SCAN+rVV10": [-8.9, -7.9, -7.2], "optB88-vdW": [-8.5, -7.6, -6.9], "RPBE": [-17.0, -14.6, -12.9], "range": [8.5, 7.0, 6.0], "range_without_RPBE": [0.7, 0.6, 0.5]}}}, "in_rev-vdW-DF2": {"apart": {"SiCl2F2*": "no bond to the slab", "F*": "F to 1 Si", "SiCl2F*": "Si to 1 Si"}, "along_the_path": {"before": {"eV_against_the_top_on_the_structures_mesh": -0.75, "parting_Si2–F3_Å": 1.58, "bonded": "no bond to the slab"}, "top": {"eV_against_the_top_on_the_structures_mesh": 0.0, "parting_Si2–F3_Å": 1.78, "bonded": "Si to 1 Si; F to 1 Si"}, "after": {"eV_against_the_top_on_the_structures_mesh": -1.96, "parting_Si2–F3_Å": 4.08, "bonded": "Si to 1 Si; F to 1 Si"}}, "at_the_top": {"bonds_to_the_slab_Å": {"Si2–Si(s)": [2.5], "F3–Si(s)": [2.1]}, "own_bonds_Å": {"F1–Si2": 1.62, "Si2–F3": 1.78, "Si2–Cl4": 2.11, "Si2–Cl5": 2.11}, "bader_charge_e": -0.5, "bader_charges_e": {"F1": -0.84, "Si2": 2.64, "F3": -0.87, "Cl4": -0.71, "Cl5": -0.72}, "work_function_eV": {"clean": 5.07, "with_it": 5.72}, "largest_move_of_a_slab_atom_Å": 0.14, "wavenumbers_cm-1": "129i 22 29 51 78 87 142 167 254 302 321 393 465 518 806", "structure_Å": "F1 0.00 0.00 3.85; Si2 0.35 0.55 2.37; F3 -0.96 -0.48 1.77; Cl4 -0.16 2.55 2.82; Cl5 2.34 -0.16 2.41; Si(s) 0.67 1.32 0.02; Si(s) -1.68 -1.12 -0.09"}}, "notes": ["SiCl2F2* is taken as it lands from the gas, with no full bond from its Si to the slab. A form with one may be much lower, and may be the one in which it lands on another face.", "In RPBE the reactant lies above the free molecule at this structure, so that method's rates here mean little."], "run_times": ["a search for a fragment's poses with the learned potential PET-MAD (101 atoms): 505 s on 16 vCPUs (AMD EPYC).", "a search for a step's saddles with the learned potential PET-MAD (101 atoms): 1,400 s on 16 vCPUs (AMD EPYC).", "rev-vdW-DF2 search for a saddle and its ends in our DFT code, with the learned potential PET-MAD choosing the steps, 2 runs (101 atoms): 709 to 1,120 s each on 16 vCPUs (AMD EPYC).", "rev-vdW-DF2 relaxation of a slab in our DFT code (96 atoms): 43 s on 16 vCPUs (AMD EPYC).", "rev-vdW-DF2 single point on a slab in our DFT code, with a search for lower electronic states, 3 runs (96 to 101 atoms): 36 to 501 s each on 16 vCPUs (AMD EPYC, Intel Xeon).", "r²SCAN+rVV10 single point on a slab in our DFT code, with a search for lower electronic states, 2 runs (96 to 101 atoms): 139 to 181 s each on 16 vCPUs (AMD EPYC).", "optB88-vdW single point on a slab in our DFT code, with a search for lower electronic states, 2 runs (96 to 101 atoms): 39 to 69 s each on 16 vCPUs (AMD EPYC).", "RPBE single point on a slab in our DFT code, with a search for lower electronic states, 2 runs (96 to 101 atoms): 25 to 55 s each on 16 vCPUs (AMD EPYC, Intel Xeon).", "searches for saddles and their ends with a learned potential, and not DFT (101 atoms): 31 s on one shared H100.", "rev-vdW-DF2 force constants of an adsorbate by finite differences in our DFT code (101 atoms): 1,674 s on 16 vCPUs (Intel Xeon)."]}